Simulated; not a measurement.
{"property": "XPS core-level shifts at a defect", "host": "SiGe, ordered as zinc blende (the real alloy is random)", "formula": "SiGe", "space_group": "F-43m", "defect": "Hf on a site of Si", "symbol": "Hf_Si(0)", "charge": 0, "series": ["Core-level shifts of the host's atoms around a guest on a site of Si in SiGe, ordered as zinc blende (the real alloy is random)"], "method": "Every value is calculated by DFT, and not measured, in the plane-wave PAW program VASP 6.6.1. The cell has 216 sites, on a lattice from r²SCAN in our DFT code, with one mean-value k-point, a cutoff of 410 eV, a finer grid for the density than usual and the PAW files Ge_GW, Hf_sv_GW and Si_GW. The Ge that gets a hole has Ge_d_GW instead, whose d shell is in the valence, both with the hole and without, but not in the relaxation or the table of atoms. The start is the lowest state of this charge in an earlier search of many sites, shapes and spins, in r²SCAN and HSE06. Its relaxation is in the meta-GGA r²SCAN, as a closed shell. That state's bonds, charges and core levels are used to choose at most three atoms, within 5.5 Å of the defect. On that structure, r²SCAN, the screened hybrid HSE06 and the GGA PBEsol give each one's binding energy as the difference of two total energies (ΔSCF), without and with a whole core hole. Its electron leaves the cell, the valence electrons relax, and the atoms and the other core electrons are held. The hole has no spin, and there is no spin–orbit coupling. Such an energy holds a constant of the PAW file, so only its shift is given, from a reference in the same supercell. Our own code aligns each cell with the perfect one by its far atoms' core levels, and takes out the potential of a charged defect's images, as Kumagai and Oba's point charges (Phys. Rev. B 89, 195205) in the crystal's calculated static permittivity. Bader charges are from critic2, with the smooth valence density summed in the whole density's basins, so they can differ from all-electron ones. The warm-ups start from neutral atoms' density, which in a charged cell draws a harmless warning from VASP's mixer (BRMIX).", "definitions": "A positive shift is to a higher binding energy. It's that between two peaks of one sample, with one Fermi level, in the limit of few defects. A defect that moves the Fermi level also moves all the peaks together, which isn't counted. A charged defect's own potential is counted, with no screening by free carriers or by a nearby defect of the other sign. The initial-state part is from the Kohn–Sham core level in the ground state, and the screening part is the rest, which is negative where the electrons screen the hole better than at the reference. The final state is the one that an SCF with a closed shell reached, and there are no satellites, widths or intensities. Few atoms lie beside a dilute defect, so a shift doesn't show that its peak could be seen. A small v is a vacancy.", "lab_check": "This method missed its lab check, whose mark was a mean miss of 25%. On 36 shifts of a host's atom with one or two known bonds changed, r²SCAN's mean miss was 0.63 eV, or 56% of the measured shifts' mean size (59% in HSE06 and 52% in PBEsol). Of the 34 that were measured at 0.3 eV or more, it gave 33 the right sign and 1 almost no shift, but it gave the smaller shift of Si–H in silicon the wrong sign. All are lines of O, C, Si, Ge or As, so no metal's line was checked, and none was measured at a lone defect in a bulk crystal. They are of the same bond at a surface, at an interface or in a film, where its strain, screening and charge differ. Our shift was too large in 13 of the 14 where our defect was charged (mostly O–H), and too small in 15 of the 22 where it was neutral. On 6 shifts between two forms of a guest, mostly in heavily doped or implanted samples, r²SCAN's mean miss was 2.55 eV (89%), with every sign right. Most of that miss is from two shifts in SiO₂ between forms of opposite charge, which it made about 2.5 times too large.", "known_error": "In our tests in r²SCAN, a cell about twice as large moved 35 shifts at 16 charged defects by a mean 0.02 eV (1.5% of their mean size) and at most 0.08, and 12 shifts at 6 neutral ones by a mean 0.04 eV (6%) and at most 0.15, at a deep defect in silicon. A cutoff of 600 eV with harder PAW files for the light elements moved 20 shifts by a mean 0.01 eV (0.7%). Like atoms' core levels in the perfect cells differ by up to 0.04 eV, and mostly by under 0.01, so a shift of under 0.1 eV means little. Searching 47 defects again, with three times the random moves, found a state that was over 0.1 eV lower at 5 of their 154 stable charges (3%), all in oxides.", "notes": ["Hf's own line isn't given, as this defect is the reference for Hf's other forms in this crystal.", "With one k-point, atoms that should be alike beside a deep defect in silicon can differ in their places and shifts, and the most shifted of them is the one given. This host's narrow gap probably gives it the same error.", "In our tests on a few gas molecules, the frozen core of this PAW file for Si made Si 2p shifts about 10% larger than all-electron ΔSCF's in PySCF with bonds to F or Cl, and about 20% with bonds to O."], "lines": [{"line": "Ge 2p", "atom": "Ge3", "which": "the Ge whose bonds the defect changes most, or one of several such, which is on or near a site of its own, 2.6 Å from the nearest part of the defect", "neighbours_in_r²SCAN": "3 Si at 2.38 to 2.39 Å and 1 Hf at 2.59 Å", "against": "the line of Ge in the perfect crystal", "shift_eV": {"r²SCAN": -0.48, "HSE06": -0.48, "PBEsol": -0.45}, "agreement_between_methods": "The three methods agree on the sign. They span 0.03 eV, or 6% of their mean size.", "parts_in_r²SCAN_eV": {"initial_state": -0.41, "screening": -0.07}, "alignment_and_images_included_in_r²SCAN_eV": 0.02, "reference_sites_in_r²SCAN": [{"neighbours": "4 Si at 2.40 Å", "Bader_charge_e": -0.35}]}, {"line": "Si 2p", "atom": "Si7", "which": "of the Si at and around the defect, the one with the largest initial-state shift, which is on or near a site of its own, 4.0 Å from the nearest part of the defect", "neighbours_in_r²SCAN": "4 Ge at 2.39 to 2.41 Å", "against": "the line of Si in the perfect crystal", "shift_eV": {"r²SCAN": 0.03, "HSE06": 0.03, "PBEsol": 0.02}, "agreement_between_methods": "The three methods agree that it's within 0.1 eV of zero. They span 0.01 eV.", "parts_in_r²SCAN_eV": {"initial_state": 0.04, "screening": -0.01}, "alignment_and_images_included_in_r²SCAN_eV": 0.02, "reference_sites_in_r²SCAN": [{"neighbours": "4 Ge at 2.40 Å", "Bader_charge_e": 0.35}]}], "structure_in_r²SCAN": {"shape": "One Hf lies on a 4-fold site of Si, with 4 Ge at 2.59 to 2.60 Å.", "largest_force_eV_per_Å": 0.03, "triplet_above_the_closed_shell_at_this_structure_and_k_point_eV": 1.06, "primitive_cell_Å": ["2.7734 -2.7734 0.0000", "-2.7734 0.0000 -2.7734", "2.7734 2.7734 0.0000"], "supercell_matrix": [[3, 6, 3], [3, 0, 3], [3, 0, -3]], "nearest_image_Å": 16.6}, "run_times": ["r²SCAN relaxation in VASP, with core levels and a triplet's single point (216 atoms): 1,469 s on 16 vCPUs (AMD EPYC).", "r²SCAN relaxation of the perfect cell in VASP, with core levels (216 atoms): 697 s on 16 vCPUs (AMD EPYC).", "r²SCAN single point in VASP, and its Bader charges in critic2, 2 runs (216 atoms): 859 to 1,224 s each on 16 vCPUs (AMD EPYC).", "r²SCAN single points without a core hole and with each, in VASP, from a semilocal warm-up, 4 runs (216 atoms): 925 to 1,938 s each on 16 vCPUs (AMD EPYC, Intel Xeon).", "HSE06 single point without a core hole, in VASP, from a semilocal warm-up, 4 runs (216 atoms): 1,631 to 2,839 s each on 16 vCPUs (AMD EPYC, Intel Xeon).", "HSE06 single point with a core hole, in VASP, from a semilocal warm-up, 4 runs (216 atoms): 1,538 to 2,316 s each on 16 vCPUs (AMD EPYC).", "PBEsol single points without a core hole and with each, in VASP, from a semilocal warm-up, 4 runs (216 atoms): 280 to 996 s each on 16 vCPUs (AMD EPYC, Intel Xeon).", "PBEsol single point without a core hole, in VASP, from a semilocal warm-up (216 atoms): 227 s on 16 vCPUs (Intel Xeon)."]}